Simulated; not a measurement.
{"formula": "CoNi5", "space_group": "P4/mmm", "property": "surface energy and work function", "of": {"face": "(1 0 3)", "termination": "CoNi5, with CoNi5 at 2.01 Å beneath it as cut"}, "method": {"name": "r²SCAN on a slab", "program": "dft", "known_error": "In our r²SCAN tests on four faces of Fe and Ni, work functions were 0.25 to 1.0 eV too low, and Fe's mean surface energy matched measurement; other magnets' are untested."}, "notes": ["The slab was started in the crystal's magnetic order, and no other was tried at the face.", "The surface stress is rough: in our test on one face of a metal, it went from 0.8 to 1.9 N/m with the mesh and the thickness.", "The moments are sizes, for each element's outermost atoms, however deep those lie. Each is within a sphere whose radius is about 0.4 of its atom's shortest bond, so a change in that bond at the face changes the value by that alone.", "The cut breaks 41.3 Ni–Ni (2.45 to 2.47 Å), 12.7 Co–Ni (2.47 Å) and 3.2 Co–Co (2.45 Å) bonds per nm², for the two new faces together.", "The slab is bare and stoichiometric. A learned potential (PET-OMat) chose its cut and starting positions, from which r²SCAN relaxed it. A reconstruction may have been missed, and no other thickness was tried.", "The remaining notes are on the crystal's structure and ground state.", "r²SCAN puts the magnetic metals Cr, Fe and Co too low in energy beside many of their compounds, so one that has been made can seem unstable, most of all where that element is among its competing phases.", "r²SCAN can give a metal moments that are too large, or that the real one lacks, and can choose the wrong order."], "values": {"surface_energy_J_per_m2": 2.17, "work_function_eV": 4.91, "tensile_surface_stress_averaged_over_directions_N_per_m": 2.1, "outer_atoms_move_out_from_slab_middle_A": {"Ni": -0.02, "Co": -0.07}, "moment_within_spheres_of_topmost_atoms_μB": {"Ni": 0.84, "Co": 2.03}, "their_moment_within_spheres_in_the_crystal_μB": {"Ni": 0.79, "Co": 2.0}}, "structure": {"cell": {"a": 2.45, "c": 10.532}, "sites": [["Co", "1a", 0, 0, 0], ["Ni", "1d", 0.5, 0.5, 0.5], ["Ni", "2g", 0, 0, 0.3349], ["Ni", "2h", 0.5, 0.5, 0.1672]], "relaxed_in": "r²SCAN", "starting_structure": "a calculated one from the Alexandria database", "slab": {"atoms": 36, "thickness_A": 12.1, "surface_cell": {"a": 2.45, "b": 12.84, "gamma": 90.0}}}, "ground_state": {"method": "r²SCAN", "program": "dft", "energy_above_hull_meV_per_atom": 7, "magnetic_order": "ferromagnetic"}, "run_times": {"this_property": ["The learned potential PET-OMat, first guess at the structure, which DFT may not use (6 atoms): 12 s on 4 vCPUs (AMD EPYC).", "The learned potential PET-OMat, screening and relaxations of candidate slabs, 3 runs (at most 96 atoms): from 21 s (1 face) to 2.8 min (14 faces) on 16 vCPUs (AMD EPYC), summing to 4.2 min.", "r²SCAN relaxation in a fixed cell, 4 runs (spin-polarised, cell with vacuum): from 86 s (36 atoms, 45 k-points, 4 steps) to 4.7 min (60 atoms, 30 k-points, 5 steps) on 16 vCPUs (AMD EPYC), summing to 12 min.", "r²SCAN relaxation in a fixed cell, 2 runs (6 atoms, 225 k-points, spin-polarised, cell with vacuum, 4 steps): 35 to 37 s each on 4 vCPUs.", "r²SCAN single point, 8 runs (spin-polarised): from 14 s (6 atoms, 3,703 k-points) to 4.5 min (60 atoms, 69 k-points, cell with vacuum) on 16 vCPUs (AMD EPYC), summing to 16 min.", "r²SCAN single point, 2 runs (6 atoms, 529 k-points, spin-polarised, cell with vacuum): 43 to 50 s each on 4 vCPUs.", "Together these used 8.8 vCPU-hours.", "These runs were for 6 cuts of its faces together."]}}